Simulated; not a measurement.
{"formula": "Ag2ScAsSe4", "space_group": "Imma", "property": "refractive index and optical absorption", "method": {"name": "r²SCAN by independent particles, moved to HSE06's gap, without excitons, local fields, phonons or spin–orbit coupling", "program": "dft", "known_error": "In our tests on 54 crystals with direct gaps over 1.2 eV, it missed the refractive index measured below the gap by 3% on average, while Abbe numbers were about a quarter too high, and absorption near the edge was often only half the measured."}, "notes": ["The onsets share the error of HSE06's gap. In our tests on 80 compounds of Cu or Ag, HSE06 missed the measured gap by 0.35 eV on average, and was usually too narrow.", "Coordinates of k are in the reciprocal axes of the conventional cell.", "The remaining notes are on the crystal's structure and ground state.", "r²SCAN puts Cu's and Ag's filled d levels too high, so such a compound's gap is typically 0.6 to 1.1 eV too narrow, and can close."], "structure": {"cell": {"a": 7.867, "b": 7.882, "c": 11.195}, "sites": [["Ag", "4a", 0, 0, 0], ["Ag", "4c", 0.25, 0.25, 0.25], ["Sc", "4b", 0, 0, 0.5], ["As", "4d", 0.25, 0.25, 0.75], ["Se", "8h", 0, 0.0091, 0.7443], ["Se", "8i", 0.2388, 0.25, 0.5076]], "relaxed_in": "r²SCAN", "starting_structure": "a calculated one from the Alexandria database"}, "values": {"refractive_index_at_long_wavelengths": 4.04, "electronic_permittivity": 16.3, "refractive_index_at_589_nm": 5.57, "refractive_index_at_589_nm_by_polarisation": {"along a": 5.72, "along b": 5.5, "along c": 5.48}, "birefringence_at_long_wavelengths": 0.235, "birefringence_at_589_nm": 0.239, "abbe_number": null, "onset_of_direct_absorption_at_1_per_μm_eV": 1.24, "onset_above_band_gap_eV": 0.89, "onset_of_direct_absorption_at_10_per_μm_eV": 1.67, "direct_absorption_at_589_nm_per_μm": 42, "efficiency_of_an_ideal_solar_cell_0.5_μm_thick_by_direct_absorption_percent": 3.7}, "ground_state": {"method": "r²SCAN", "program": "dft", "energy_above_hull_meV_per_atom": 62, "magnetic_order": "none"}, "notes_on_the_results": {"notes": ["Every transition is moved up by 0.44 eV, which makes the least direct gap 1.18 eV, as in HSE06. The band gap in HSE06 is 0.35 eV, and without phonons nothing is absorbed between the two.", "The transition across r²SCAN's least direct gap, at a point near k = (0.45, 0, 0.47), is weak: its Kane energy 2|p|²/m is 0.46 eV, as a mean over polarisations (0.08 along a, 0.00 along b and 1.3 along c). The first transition at that point whose mean Kane energy is 1 eV or more lies 0.28 eV higher.", "Some polarisation reaches 1 per μm at 1.19 eV, and at 1.31 eV all of them do, a spread of 0.12 eV. By axis, it is first reached at 1.31 eV along a, 1.27 eV along b and 1.19 eV along c.", "Up to 8 eV, the mean ε₂, smoothed by 0.1 eV, has a peak of 25 at 2.5 eV.", "Light of 589 nm lies above the direct gap, so the index there is the real part of a complex one, which we haven't tested and which can change fast with the wavelength. The mean index doesn't rise from 656 nm to 486, where it is 5.37 and 4.58, so it has no Abbe number.", "Sunlight (AM1.5G) offers 67.7 mA/cm² above the band gap of 0.35 eV, of which a film 500 nm thick on a mirror, with no reflection at its front, absorbs 37.9 by direct transitions. With only the radiative loss of a perfect absorber with that gap, a film's efficiency would be 3.7%. With so indirect a gap a real film also absorbs with a phonon's help, as silicon does, and could be far more efficient."]}, "run_times": {"this_property": ["HSE06 single point with band energies (16 atoms, 48 k-points, bands at 5 k-points): 51 s on 16 vCPUs (AMD EPYC).", "HSE06 single point (16 atoms, 48 k-points): 27 s on 16 vCPUs (AMD EPYC).", "r²SCAN single point with independent-particle optics (16 atoms, 5×5×5 k-mesh, 204 bands, k·p interpolation between the k-points): 1.8 min on 4 vCPUs (AMD EPYC).", "r²SCAN single point with independent-particle optics (16 atoms, 5×5×5 k-mesh, 1 k-point for the optics, 34 empty bands): 40 s on 4 vCPUs (AMD EPYC).", "Together these used 31 vCPU-minutes."]}}